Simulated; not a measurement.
{"formula": "MnInTiTe3", "space_group": "P2_1/m", "property": "relaxed structure and formation energy", "method": {"name": "r²SCAN+rVV10", "program": "dft"}, "notes": ["A learned potential took the relaxation's first steps, and DFT finished it. No distortion of lower symmetry was looked for, except any that an order of spins or orbitals brings, so the crystal may be unstable against one.", "The values with spin–orbit coupling rest on a further run, with no atom moved and the spins started along c. All the others leave it out.", "The hull is built from a list of measured and predicted phases of these elements, in the same method. Most of those were relaxed by a learned potential and then loosely by DFT, which in a few left the potential's cell as it was.", "In our tests the cohesive energies of 22 transition metals missed by 0.4 eV per atom on average, and a compound carries its elements' errors in proportion.", "A label such as Te1 counts that element's sites, in the structure's order.", "Our list of phases has no other structure of this formula, so none was compared.", "Its gap is called direct or indirect in the zone of the magnetic cell, which is twice as large as the crystal's primitive cell and folds its bands.", "r²SCAN+rVV10 can choose the wrong magnetic order, or give one to a crystal that really has none."], "caution": "Some of these results are doubtful; see the notes after them.", "structure": {"cell": {"a": 4.073, "b": 10.775, "c": 7.662, "beta": 103.91}, "sites": [["Mn", "2e", 0.4873, 0.25, 0.0765], ["In", "2e", 0.2051, 0.25, 0.4816], ["Ti", "2a", 0, 0, 0], ["Te", "2e", 0.8918, 0.25, 0.8462], ["Te", "4f", 0.3678, 0.5424, 0.7353]], "relaxed_in": "r²SCAN+rVV10", "before_relaxation": {"source": "a calculated one from the Open Quantum Materials Database", "space_group": "Cmcm", "cell": {"a": 3.945, "b": 15.287, "c": 10.607}, "sites": [["Mn", "4c", 0, 0.4599, 0.25], ["In", "4c", 0, 0.7655, 0.25], ["Ti", "4a", 0, 0, 0], ["Te", "4c", 0, 0.0749, 0.25], ["Te", "8f", 0, 0.369, 0.0392]]}}, "values": {"formation_energy_eV_per_atom": -0.563, "energy_above_hull_meV_per_atom": 68, "cohesive_energy_eV_per_atom": 3.65, "band_gap_eV": 0.3, "gap_is_direct": false, "least_direct_gap_eV": 0.35, "density_g_per_cm3": 6.11, "volume_Å3_per_atom": 27.2, "magnetic_order": "antiferromagnetic", "kind_of_order_is_decided_in_this_method": true, "net_moment_μB_per_formula_unit": 0.0, "formation_energy_with_spin_orbit_eV_per_atom": -0.554, "band_gap_with_spin_orbit_eV": 0.24, "dimensions_of_bonding": 3, "is_polar": false, "nearest_neighbours_Å": {"Mn–Te": 2.63, "Ti–Te": 2.83, "In–Te": 3.34}, "neighbours": {"Mn": "4 Te (1 at 2.63, 2 at 2.65 and 1 at 2.69 Å), 4 Ti (2 at 3.31 and 2 at 3.54 Å) and 1 In at 3.56 Å [MnTe₄ tetrahedron, angles 100 to 115°]", "In": "8 Te at 3.34 to 3.68 Å and 1 Mn at 3.56 Å", "Ti": "6 Te (2 at 2.83, 2 at 2.91 and 2 at 2.93 Å) and 2 Mn at 3.31 Å [TiTe₆ octahedron, angles 81 to 99°]", "Te1": "2 Mn at 2.63 and 2.69 Å, 2 Ti at 2.93 Å and 2 In at 3.34 and 3.45 Å", "Te2": "1 Mn at 2.65 Å, 2 Ti at 2.83 and 2.91 Å and 3 In (1 at 3.37, 1 at 3.49 and 1 at 3.68 Å)"}, "lowest_mixture_of_other_formulas": [{"formula": "MnTi2Te4", "space_group": "C2/m", "share_of_atoms": 0.51, "formation_energy_eV_per_atom": -0.793, "structure_is_by_analogy": true}, {"formula": "InTe", "space_group": "R3m", "share_of_atoms": 0.229, "formation_energy_eV_per_atom": -0.439, "structure_is_by_analogy": true}, {"formula": "MnTe", "space_group": "P4/nmm", "share_of_atoms": 0.188, "formation_energy_eV_per_atom": -0.568, "structure_is_from": "our own calculations"}, {"formula": "Ti2In5", "space_group": "P4/mbm", "share_of_atoms": 0.073, "formation_energy_eV_per_atom": -0.264, "structure_is_from": "the Materials Project"}], "energy_above_that_mixture_meV_per_atom": 68}, "notes_on_the_results": {"notes": ["The crystal's relaxation began in space group Cmcm with 12 atoms in the primitive cell, and didn't keep that symmetry.", "Through its 4 Te, Mn shares edges with 3 In and 4 Ti, and corners with 2 Mn (Mn–Te–Mn 100°) and 4 In. Through its 8 Te, In shares faces with 2 In, edges with 3 Mn, 4 In and 6 Ti, and corners with 4 Mn and 4 Ti. Through its 6 Te, Ti shares edges with 4 Mn, 6 In and 2 Ti, and corners with 4 In and 2 Ti (Ti–Te–Ti 134°).", "The formation energy is relative to antiferromagnetic δ-Mn (lower in r²SCAN+rVV10 than its usual form), fcc In, ω-Ti (lower in r²SCAN+rVV10 than its usual form) and trigonal Te.", "The MnTe in the mixture lies 12 meV per atom below its usual form, which is in space group P6_3/mmc (COD 1537607).", "Spin–orbit coupling changes the gap by at most a third, and on average narrows the direct gaps by under a third of the least one, so the bands are taken not to be inverted by it. Its band edges weren't searched for again with spin–orbit coupling, so its gap with that may be too wide.", "Calculated moments can open a gap as narrow as this crystal's in one that is really a metal, as r²SCAN's do in TaSe₂, though a real gap may also be wider."], "on_the_method": {"known_error": "On compounds with a large volume per atom in our tests, it missed measured formation enthalpies by 0.06 eV per atom and volumes by 1.7% on average. Its competing phases and elements may have used any of our builds. Put on one zero, their energies agreed within 0.13 meV per atom in nine of ten, but about one magnetic run in fifty ended in another state."}}, "run_times": {"relaxation_and_ground_state": ["The learned potential PET-OMat, first guess at the structure, which DFT may not use (12 atoms): 7 s on 4 vCPUs (AMD EPYC).", "r²SCAN+rVV10 single point (12 atoms, 48 k-points, spin-polarised): 3.5 min on 4 vCPUs (Intel Xeon).", "r²SCAN+rVV10 single point, 3 runs (12 atoms, spin-polarised, light settings): from 25 s (120 k-points) to 39 s (144 k-points) on 16 vCPUs, summing to 99 s.", "r²SCAN+rVV10 relaxation, 6 runs (spin-polarised): from 27 s (12 atoms, 120 k-points, 8 steps) to 5.3 min (24 atoms, 60 k-points, 8 steps) on 16 vCPUs, summing to 8.8 min.", "r²SCAN+rVV10 single point, 19 runs (spin-polarised, light settings): from 9 s (12 atoms, 120 k-points) to 3.3 min (24 atoms, 72 k-points) on 16 vCPUs, summing to 13 min.", "r²SCAN+rVV10 single point with band energies, 5 runs (24 atoms, spin-polarised): from 17 s (20 k-points, bands at 12 k-points) to 82 s (60 k-points, bands at 99 k-points) on 16 vCPUs (AMD EPYC), summing to 3.7 min.", "r²SCAN+rVV10+SOC single point with band energies (24 atoms, 20 k-points, bands at 12 k-points): 65 s on 16 vCPUs (AMD EPYC).", "Together these used 7.9 vCPU-hours."]}}